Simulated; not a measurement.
{"reaction": "BBr3(OH2) → BBr3 + H2O", "what": "Loss of OH2 from aquatribromoboron as a neutral molecule, in the gas", "ligands": {"OH2": "aqua"}, "about": "Each species is calculated as one uncharged molecule in vacuum, in its lowest form found, whatever its form in a real solid, liquid or vapour. Molecules are chosen to fill series, and some have never been made.", "series": ["Loss of OH2 from MBr3(OH2) as a neutral molecule, in the gas", "Loss of L from BBr3L as a neutral molecule, in the gas", "Loss of OH2 from B(OH2)Z3 as a neutral molecule, in the gas"], "method": {"program": "The DFT code, in Gaussian basis sets, with all electrons and scalar relativity (X2C).", "structures": "Shapes, conformers and spins were searched with the learned potential OrbMol-v2. The lowest few of each spin were then relaxed in PBE0-D3(BJ), which also gave the harmonic vibrations. That used x2c-TZVPPall on C and H, and the energies' basis on other atoms.", "energies": "Single points on those structures, each with a search for lower electronic states, in x2c-TZVPPall (quadruple zeta from K on) with added diffuse functions, and with no counterpoise correction. Open shells are unrestricted, and so is a singlet where that lowers it. Each species has the spin that is lowest in ωB97M-V, which is the main method. ωB97M(2) is a double hybrid.", "CCSD(T)": "On restricted Hartree–Fock orbitals, in x2c-TZVPPall, plus MP2's change on going to x2c-QZVPPall with added diffuse functions. Hf to Hg instead have cc-pwCVTZ-PP and cc-pwCVQZ-PP, with core potentials. The valence is correlated, with any shells just under it, and the rest is frozen. It isn't extrapolated to a complete basis.", "thermal_terms": "An ideal gas at 1 bar, of rigid rotors with PBE0-D3(BJ)'s unscaled harmonic vibrations. The entropy of modes under about 100 cm⁻¹ is damped by Grimme's formula. Only one conformer counts, so entropies and free energies of floppy molecules are rough. All the methods share these terms, and the spin–orbit shift.", "charges_and_bond_orders": "Intrinsic charges and spin populations come from the DFT code's own form of intrinsic atomic orbitals, and bond orders are Wiberg–Mayer indices in similar orbitals.", "spin_orbit_coupling": "Only degenerate radicals' first-order lowering is counted, from their PBE0 orbitals, or for a free atom from the DFT code's built-in PBE atom."}, "check_against_measurements": "On 25 measured binding enthalpies of neutral ligands (mostly CO on transition metals, and amines and ethers on group 13), ωB97M-V is off by a mean of 13 kJ/mol (12%), and misses the marks that were set beforehand. Its changes between like molecules are 52% off, and 23 of the 27 clear ones have the right sign. The other methods' mean errors are PBE0-D3(BJ) 14% (a miss), r²SCAN-D4 17% (a miss), ωB97M(2) 27% (a miss), CCSD(T) 9.9% on 18. CCSD(T)'s leaves out 2 cases with a free Cu atom or opposed spins, withheld by a rule made after this check showed that such values can be far off.", "check_of_the_search": "Of 139 random reactions that were searched again, with 2.5 times the effort and other random starts, 0 of 263 species and 2 of 32 saddles came out over 4 kJ/mol lower. The largest fall in a barrier was 41 kJ/mol (13%). The reaction enthalpies moved by a mean of 0.1 kJ/mol (0.04%). That leaves out 1 whose repeat hadn't ended.", "products_less_reactants": {"enthalpy_at_298_K_kJ_per_mol": {"ωB97M-V": 32.6, "PBE0-D3(BJ)": 31.5, "r²SCAN-D4": 27.5, "ωB97M(2)": 29.7, "CCSD(T)": 27.0}, "agreement": "The 5 values agree on its sign. They span 6 kJ/mol, or 17% of ωB97M-V's.", "its_parts_kJ_per_mol": {"ωB97M-V electronic energy": 40.4, "spin–orbit shift": 0.0, "PBE0-D3(BJ) zero-point energy": -11.4, "heating to 298 K": 3.5}, "PBE0-D3(BJ)_entropy_at_298_K_J_per_mol_K": 132, "ωB97M-V_Gibbs_energy_at_1_bar_kJ_per_mol": {"298 K": -7, "500 K": -34, "700 K": -61}, "D3(BJ)_dispersion's_part_of_PBE0's_value_kJ_per_mol": 7.8}, "the_broken_bond_in_PBE0-D3(BJ)": {"ligand": "OH2", "distances_Å": {"B–O": 1.629}, "bond_order": 0.59, "relaxed_force_constant_N_per_m": 119, "ligand's_intrinsic_charge_e": 0.34, "ligand's_Bader_charge_e": 0.03, "electronic_energy_to_part_the_unrelaxed_fragments_kJ_per_mol": 115, "their_relaxation_afterwards_kJ_per_mol": {"the rest": -73, "the ligand": -2}}, "ceilings_on_the_rate": {"method": "A rough ceiling, as no path was searched: the equilibrium constant, times the rate at which the two products would rejoin if every collision of hard spheres 5 Å across did so, and at most kT/h. A barrier to rejoining, a change of spin or the need to line up makes the real rate lower, perhaps by powers of ten. It's the forward rate alone, in the high-pressure limit, so a small molecule at a reactor's pressure can be far slower, and a surface far faster. The rates aren't checked against measurements, and an error of 10 kJ/mol changes one 8-fold at 300 °C. The methods share their entropies, whose error can be tenfold too, and isn't in the spread.", "200 °C": "In every method it's at the cap that kT/h sets, 10^13.0 per s, so the energies don't limit it.", "300 °C": "In every method it's at the cap that kT/h sets, 10^13.1 per s, so the energies don't limit it.", "400 °C": "In every method it's at the cap that kT/h sets, 10^13.1 per s, so the energies don't limit it."}, "species": [{"species": "BBr3(OH2)", "name": "aquatribromoboron", "formula": "H2BBr3O", "spin": "singlet", "starts_relaxed": {"by the learned potential": 40, "by DFT, until clearly higher": 5}, "in_PBE0-D3(BJ)": {"bonds_to_the_centre": [{"ligand": "Br", "count": 2, "distances_Å": {"B–Br": 1.989}, "bond_order": 1.0, "relaxed_force_constant_N_per_m": 181, "ligand's_intrinsic_charge_e": -0.14}, {"ligand": "Br", "count": 1, "distances_Å": {"B–Br": 1.954}, "bond_order": 1.07, "relaxed_force_constant_N_per_m": 228, "ligand's_intrinsic_charge_e": -0.1}, {"ligand": "OH2", "count": 1, "distances_Å": {"B–O": 1.629}, "bond_order": 0.59, "relaxed_force_constant_N_per_m": 119, "ligand's_intrinsic_charge_e": 0.34}], "angles_degrees": {"Br–B–Br": [114, 115], "Br–B–O": [102, 107]}, "centre's_charge_e": {"intrinsic": 0.04, "Bader": 1.67}, "dipole_moment_D": 4.39, "highest_filled_level_eV": -7.67, "orbital_gap_eV": 6.51, "zero_point_energy_kJ_per_mol": 83.8, "entropy_at_298_K_J_per_mol_K": 381, "strongest_harmonic_infrared_bands_[cm⁻¹,km/mol]": [[591, 125], [622, 222], [823, 334], [964, 132], [3762, 176]], "atoms_Å": "B 0.000 0.000 0.000; Br -0.204 -1.426 -1.372; Br -1.657 0.930 0.457; Br 1.108 -0.531 1.564; O 0.954 1.082 -0.756; H 1.158 0.717 -1.632; H 1.775 1.145 -0.241"}}, {"species": "BBr3", "name": "boron tribromide", "formula": "BBr3", "spin": "singlet", "starts_relaxed": {"by the learned potential": 16, "by DFT, until clearly higher": 3}, "in_PBE0-D3(BJ)": {"bonds_to_the_centre": [{"ligand": "Br", "count": 3, "distances_Å": {"B–Br": 1.894}, "bond_order": 1.24, "relaxed_force_constant_N_per_m": 291, "ligand's_intrinsic_charge_e": 0.02}], "angles_degrees": {"Br–B–Br": [120]}, "centre's_charge_e": {"intrinsic": -0.05, "Bader": 1.67}, "dipole_moment_D": 0.0, "highest_filled_level_eV": -8.27, "orbital_gap_eV": 6.2, "zero_point_energy_kJ_per_mol": 15.8, "entropy_at_298_K_J_per_mol_K": 324, "strongest_harmonic_infrared_bands_[cm⁻¹,km/mol]": [[834, 570]], "atoms_Å": "B 0.000 0.000 0.000; Br 0.045 -1.893 -0.015; Br -1.156 0.911 1.192; Br 1.111 0.983 -1.178"}}, {"species": "H2O", "name": "water", "formula": "H2O", "smiles": "O", "spin": "singlet"}], "run_times": ["search over shapes, conformers and spins, with the learned potential OrbMol-v2, 3 runs (3 to 7 atoms): 13 to 33 s each on 4 vCPUs (AMD EPYC).", "PBE0-D3(BJ) relaxations and vibrations, in the DFT code, 3 runs (3 to 7 atoms): 7 to 774 s each on 4 vCPUs (AMD EPYC).", "single points in four functionals, with PBE0's charges and bond orders, in the DFT code, 3 runs (3 to 7 atoms): 13 to 114 s each on 4 vCPUs (AMD EPYC).", "CCSD(T) in a triple-zeta basis, and MP2 in a quadruple-zeta one, in the DFT code (7 atoms): 60 s on 16 vCPUs (AMD EPYC).", "CCSD(T) in a triple-zeta basis, and MP2 in a quadruple-zeta one, in the DFT code (4 atoms): 27 s on 8 vCPUs (AMD EPYC).", "CCSD(T) in a triple-zeta basis, and MP2 in a quadruple-zeta one, in the DFT code (3 atoms): 3 s on 4 vCPUs (AMD EPYC).", "PBE0-D3(BJ) single points of the two unrelaxed fragments, in the DFT code (4 atoms): 12 s on 4 vCPUs (AMD EPYC)."]}